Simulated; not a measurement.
{"step": "CHCCH* → CHC* + CH*", "face": "HfN(100)", "about": "Part of a network of reactions for the thermal atomic layer deposition of HfN on itself. The slab was cut from the crystal at rev-vdW-DF2's lattice (a = 4.529 Å), and is 6.9 Å thick, with its lowest 50% of atoms held and Hf and N outermost. In rev-vdW-DF2 it had the lowest surface energy of 6 endings with the film's own formula, of 6 low-index faces that aren't polar, each in its smallest cell. In rev-vdW-DF2's tests of this slab with Cl, CO and an adatom, a finer k-mesh than the energies' moved an energy of adsorption by up to 0.02 eV (1.1%), a wider cell (where the site was the same) by 0.01 eV (0.6%), and more held layers by 0.07 eV (3.0%), where the percentages are of those energies' mean size. Its low work function can bring the program's warning of density in the vacuum, but 7.5 Å more vacuum moved the energies of NH₃, NH₂ and Br by at most 0.001 eV (0.1% of their binding). Vibrations are taken on a rigid slab, so by the reduced mass the stretch of a bond to one of its N, other than H's, can be a quarter or more too low.", "method": "Plane-wave PAW DFT in our DFT code. rev-vdW-DF2 made the structures and vibrations, from starts that learned potentials proposed, and r²SCAN+rVV10, optB88-vdW and RPBE are single points on those structures. optB88-vdW is close kin to rev-vdW-DF2, so their agreement shows little, and RPBE has no dispersion, so it binds large fragments too weakly. A star marks what is adsorbed. Each fragment is alone in its cell on a clean face, where a film that grows is crowded and rough. Energies are electronic, with no zero-point energy unless they say so. The slab is Hf40N40, with its lowest 40 atoms held, in a cell of 1.03 nm² by 22.5 Å, with a dipole correction. Its k-mesh is 2×2 shifted for structures and 3×3 for energies, which are extrapolated from a Gaussian smearing of 0.2 eV. Each energy had a search for lower electronic states. rev-vdW-DF2's also tested for a magnet, and the other methods have spin only where it found one. Wavenumbers are with the slab held still, so by the reduced mass the stretch of a bond to one of its atoms is too low, by up to about half where that atom is much the lighter. Reactants and products are each at their lowest found, and apart, from runs that aren't among those timed here. Atoms count as bonded within 1.22 times the sum of their covalent radii plus 0.1 Å, and hollows of different stacking aren't told apart.", "search": "The learned potential PET-MAD began 18 scans and 40 guesses with the bonds half made, and refined the lowest, which it also tried at 24 other places. Another learned potential climbed from 32 copies of the lowest tops. DFT tried 2 of the lowest paths, and a lower one may exist. Moves between sites and conformers are taken to be faster than the step. One calculator jumped between all these structures, which is the likely cause of any warning on its trajectory's energy.", "known_errors": ["Against 15 barriers of small molecules on Ru, Rh, Ir and NiAl, derived from measurements (three are those of functionals that match molecular beams, one of them RPBE), the mean absolute error was 0.41 eV (46% of the mean size) in rev-vdW-DF2, 0.50 (55%) in r²SCAN+rVV10, 0.35 (39%) in optB88-vdW and 0.16 (18%) in RPBE. On average rev-vdW-DF2 put the 7 from the gas 0.56 eV (77%) too low, the 5 splittings on the surface 0.29 eV (31%) too low and the 3 recombinations 0.28 eV (22%) too high. In rev-vdW-DF2, 29 differences between them of over 0.2 eV (0.87 on average) were 58% off, and 86% had the right sign. So rev-vdW-DF2 missed our pass mark (0.2 eV and 25%, with differences under 50% off and 85% right in sign). RPBE met it. Trends between faces are barely tested. No measured case had a halogen, a precursor or a large ligand, or was on Mo or a silicide.", "A random 162 steps were searched again on PET-MAD alone, about three times as hard and from another seed. In rev-vdW-DF2 its top was over 0.1 eV lower (about 14% of a typical barrier) in 24, and that much higher in 11. Only 10 of the lower ones were converged saddles that lead to the products, and those were at most 0.5 eV lower.", "As a test of the program alone, VASP made r²SCAN+rVV10 single points on the same structures for 1099 steps of smaller fragments without spin. Its barriers differed from our DFT code's by a mean 0.004 eV (0.6% of their mean size), and by at most 0.03."], "outcome": "The top is a saddle that was converged on DFT's forces, with a negative curvature along its mode. DFT relaxations from its two sides gave the structures before and after it. Those could stop at 0.05 eV/Å, so either may be a shelf and no true minimum. The saddle's mode hardly changes the reacting C–C distance, so it's mainly another motion, such as a turn, a slide or an approach to the slab.", "top_above_the_reactants_eV": {"rev-vdW-DF2": 2.36, "r²SCAN+rVV10": 2.37, "optB88-vdW": 2.29, "RPBE": 2.49, "range": "0.20 eV, 8% of their mean size (0.08 eV without RPBE)"}, "reaction_energy_eV": {"rev-vdW-DF2": 1.33, "r²SCAN+rVV10": 1.28, "optB88-vdW": 1.36, "RPBE": 1.54, "range": "0.26 eV, 19% of their mean size (0.08 eV without RPBE)", "signs": "agree"}, "rates": {"about": "By transition-state theory, at kT/h over the highest in free energy of the top and the two sides, with no tunnelling, diffusion or count of equivalent paths. Where two fragments meet, a constant is per site, and is to be multiplied by both coverages. The adsorbate's atoms vibrate harmonically on a rigid slab, with imaginary modes and those under 50 cm⁻¹ raised to that, which understates the entropy of what is loosely bound.", "°C": [200, 300, 400], "forward": {"rev-vdW-DF2_zero_point_change_to_the_top_eV": -0.1, "rev-vdW-DF2_prefactor_over_the_top_at_300_°C_per_s": "5.7e+12", "log10_rate_constant_per_s": {"rev-vdW-DF2": [-11.4, -7.1, -4.1], "r²SCAN+rVV10": [-11.5, -7.2, -4.2], "optB88-vdW": [-10.6, -6.5, -3.6], "RPBE": [-12.7, -8.2, -5.0], "range": [2.1, 1.7, 1.4], "range_without_RPBE": [0.9, 0.7, 0.6]}}, "backward": {"rev-vdW-DF2_zero_point_change_to_the_top_eV": -0.06, "rev-vdW-DF2_prefactor_over_the_top_at_300_°C_per_s": "1.3e+13", "log10_rate_constant_per_s": {"rev-vdW-DF2": [2.7, 4.5, 5.9], "r²SCAN+rVV10": [2.0, 4.0, 5.4], "optB88-vdW": [3.8, 5.5, 6.7], "RPBE": [3.7, 5.4, 6.6], "range": [1.8, 1.5, 1.3], "range_without_RPBE": [1.8, 1.5, 1.3]}}}, "in_rev-vdW-DF2": {"apart": {"CHCCH*": "C to 1 Hf (×2); C to 2 Hf", "CH*": "C to 2 Hf and 1 N", "CHC*": "C to 2 Hf; C to 1 Hf"}, "along_the_path": {"before": {"eV_against_the_top_on_the_structures_mesh": -2.25, "parting_C1–C3_Å": 1.34, "bonded": "C to 2 Hf; C to 1 Hf"}, "top": {"eV_against_the_top_on_the_structures_mesh": 0.0, "parting_C1–C3_Å": 2.66, "bonded": "C to 2 Hf (×2); C to 1 Hf"}, "after": {"eV_against_the_top_on_the_structures_mesh": -1.09, "parting_C1–C3_Å": 3.86, "bonded": "C to 2 Hf and 1 N; C to 2 Hf; C to 1 Hf"}}, "at_the_top": {"bonds_to_the_slab_Å": {"C1–Hf(s)": [2.12, 2.33], "C3–Hf(s)": [2.23, 2.43], "C4–Hf(s)": [2.37]}, "own_bonds_Å": {"C1–H2": 1.1, "C3–C4": 1.28, "C4–H5": 1.08}, "bader_charge_e": -1.79, "bader_charges_e": {"C1": -0.89, "H2": 0.01, "C3": -0.51, "C4": -0.49, "H5": 0.09}, "work_function_eV": {"clean": 2.87, "with_it": 3.48}, "d_band_centre_of_the_bonded_atoms_when_clean_eV": 1.44, "largest_move_of_a_slab_atom_Å": 0.45, "wavenumbers_cm-1": "22i 131 241 266 299 334 465 491 546 562 594 673 1672 2973 3168", "structure_Å": "C1 0.00 0.00 1.75; H2 -0.48 0.49 2.62; C3 -1.20 -2.37 1.95; C4 -0.77 -3.47 2.43; H5 -0.47 -4.00 3.33; Hf(s) 1.32 0.13 0.10; Hf(s) -1.57 -0.91 0.29; Hf(s) -0.69 -3.86 0.09"}}, "run_times": ["a search for a fragment's poses with the learned potential PET-MAD (85 atoms): 367 s on 16 vCPUs (AMD EPYC).", "a search for a step's saddles with the learned potential PET-MAD (85 atoms): 504 s on 16 vCPUs (AMD EPYC).", "rev-vdW-DF2 search for a saddle and its ends in our DFT code, with the learned potential PET-MAD choosing the steps, 2 runs (85 atoms): 130 to 2,173 s each on 16 vCPUs (AMD EPYC, Intel Xeon).", "rev-vdW-DF2 relaxation of a slab in our DFT code (80 atoms): 41 s on 16 vCPUs (AMD EPYC).", "rev-vdW-DF2 single point on a slab in our DFT code, with a search for lower electronic states, 3 runs (80 to 85 atoms): 29 to 2,612 s each on 16 vCPUs (AMD EPYC, Intel Xeon).", "r²SCAN+rVV10 single point on a slab in our DFT code, with a search for lower electronic states, 2 runs (80 to 85 atoms): 215 to 399 s each on 16 vCPUs (AMD EPYC, Intel Xeon).", "optB88-vdW single point on a slab in our DFT code, with a search for lower electronic states, 2 runs (80 to 85 atoms): 136 to 164 s each on 16 vCPUs (Intel Xeon).", "RPBE single point on a slab in our DFT code, with a search for lower electronic states, 2 runs (80 to 85 atoms): 51 to 113 s each on 16 vCPUs (AMD EPYC, Intel Xeon).", "searches for saddles and their ends with a learned potential, and not DFT (85 atoms): 28 s on one shared H100.", "rev-vdW-DF2 force constants of an adsorbate by finite differences in our DFT code (85 atoms): 1,261 s on 16 vCPUs (Intel Xeon)."]}